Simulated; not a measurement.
{"formula": "C4H8Cl2CuN2O4", "space_group": "C2/c", "property": "Bader charges", "method": {"name": "r²SCAN+rVV10, with Bader's analysis of the density", "program": "our DFT code", "known_error": "In our tests on over 100 crystals, our DFT code's and VASP's mean charges of an element differed by 0.01 e in the median, and by about 0.3 e at most, in perchlorates, where our DFT code's match a calculation with all the electrons."}, "notes": ["Sites are numbered by element in the order of the structure's list, and are given only where an element's atoms differ by 0.05 e or more.", "A Bader charge is not an oxidation state: in a salt it's usually smaller, and in an alloy it also counts how the atoms share the space.", "Our own script averages the atoms' charges, and gives any maximum of the density on a bond between two like atoms of a non-metal or metalloid to those atoms.", "The remaining notes are on the crystal's structure and ground state.", "Without a U, the gap in r²SCAN+rVV10 of a compound with moments on an open d shell can be several times too narrow.", "r²SCAN+rVV10 can choose the wrong magnetic order, or give one to a crystal that really has none."], "values": {"mean_charges_e": {"N": -0.71, "H": 0.42, "Cu": 1.18, "C": 0.48, "O": -0.94, "Cl": -0.65}, "charges_of_unlike_sites_e": {"H1": 0.2, "H2": 0.2, "H3": 0.65, "H4": 0.64, "O1": -0.65, "O2": -1.23}, "mean_basin_volumes_Å3": {"N": 9.0, "H": 3.2, "Cu": 10.3, "C": 10.4, "O": 15.0, "Cl": 30.7}}, "structure": {"cell": {"a": 16.92, "b": 5.515, "c": 10.303, "beta": 115.44}, "sites": [["N", "8f", 0.0873, 0.0371, 0.5411], ["H", "8f", 0.0527, 0.3419, 0.409], ["H", "8f", 0.1092, 0.275, 0.1656], ["H", "8f", 0.2053, 0.3689, 0.6022], ["H", "8f", 0.2304, 0.0328, 0.766], ["Cu", "4c", 0.25, 0.25, 0], ["C", "8f", 0.0277, 0.191, 0.448], ["C", "8f", 0.0597, 0.1539, 0.0928], ["O", "8f", 0.1708, 0.0718, 0.5813], ["O", "8f", 0.2282, 0.4656, 0.1316], ["Cl", "8f", 0.1193, 0.3549, 0.823]], "relaxed_in": "r²SCAN+rVV10", "starting_structure": "a measured one from the Crystallography Open Database"}, "ground_state": {"method": "r²SCAN+rVV10", "program": "our DFT code", "energy_above_hull_meV_per_atom": 338, "magnetic_order": "antiferromagnetic"}, "run_times": {"this_property": ["Our DFT code, r²SCAN+rVV10 single point with Bader charges (84 atoms, 60 k-points, spin-polarised): 3.0 min on 16 vCPUs (Intel Xeon)."]}}